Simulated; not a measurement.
{"fragment": "flake-C10", "formula": "C10", "abbreviations": {"flake-C10": "two fused rings of six bare carbon atoms, C10"}, "face": "Rh(111)", "about": "Part of a survey of atoms and small clusters of C, B, Si and P, some with N or O, which a precursor or co-reactant might leave in the thermal atomic layer deposition of Rh on itself. The slab was cut from the crystal at rev-vdW-DF2's lattice (a = 3.811 Å), and is 6.6 Å thick, with its lowest 50% of atoms held. In rev-vdW-DF2's tests of this slab with Cl, CO and an adatom, a finer k-mesh than the energies' moved an energy of adsorption by up to 0.01 eV (0.6%), a wider cell (where the site was the same) by 0.04 eV (2.1%), and more held layers by 0.06 eV (3.0%), where the percentages are of those energies' mean size. The clean slab has no moment in rev-vdW-DF2, but r²SCAN+rVV10 has a magnetic state that is 3 meV an atom lower, which isn't used.", "method": "Plane-wave PAW DFT. rev-vdW-DF2 made the structures and vibrations, from starts that learned potentials proposed, and r²SCAN+rVV10, optB88-vdW and RPBE are single points on those structures. optB88-vdW is close kin to rev-vdW-DF2, so their agreement shows little, and RPBE has no dispersion, so it binds large fragments too weakly. A star marks what is adsorbed. Each fragment is alone in its cell on a clean face, where a film that grows is crowded and rough. Energies are electronic, with no zero-point energy unless they say so. The slab is Rh100, with its lowest 50 atoms held, in a cell of 1.57 nm² by 22.5 Å, with a dipole correction. Its k-mesh is 2×2 shifted for structures and 3×3 for energies, which are extrapolated from a Gaussian smearing of 0.2 eV. Each energy had a search for lower electronic states. rev-vdW-DF2's also tested for a magnet, and the other methods have spin only where it found one. Free molecules and solids were relaxed in rev-vdW-DF2 too, in cells and meshes of their own, and each method has one cutoff for them and the slab. Atoms count as bonded within 1.22 times the sum of their covalent radii plus 0.1 Å, and hollows of different stacking aren't told apart. Wavenumbers are with the slab held still, so by the reduced mass the stretch of a bond to one of its atoms is too low, by up to about half where that atom is much the lighter.", "search": "The learned potential PET-MAD relaxed 112 starts, which were made by docking it at random sites. It then tried 96 changes to the lowest. Another learned potential relaxed 144 more starts. DFT relaxed 1 of the proposed structures.", "known_errors": ["Against 9 binding energies of H, O and small molecules on Ru, Rh and Ir, derived from measurements, the mean absolute error was 0.33 eV (29% of the mean size) in rev-vdW-DF2, 0.49 (43%) in r²SCAN+rVV10, 0.33 (29%) in optB88-vdW and 0.29 (25%) in RPBE. In rev-vdW-DF2, all of them were too strong. RPBE's error is mostly that of NH₃ and two alkanes, which it binds too weakly or not at all. In rev-vdW-DF2, 7 differences between them of over 0.2 eV (0.61 on average) were 25% off, and 100% had the right sign. So rev-vdW-DF2 missed our pass mark (0.2 eV and 25%, with differences under 50% off and 85% right in sign). Trends between faces are barely tested. No measured case had a halogen, a precursor or a large ligand, or was on Mo or a compound.", "No measured case had B, Si, P, a bare cluster or a C–C scission, and the error in an energy of formation grows with each atom.", "A random 75 early fragments were searched again, about three times as hard and from another seed. In rev-vdW-DF2 that found a state over 0.1 eV lower (3% of a mean formation energy) in 6 of them, by at most 0.8 eV. The larger ones among them had had about 50 to 65 starts on PET-MAD, where later ones have 112."], "formation_energy_eV": {"reaction": "10 CH4(g) → flake-C10* + 20 H2(g)", "rev-vdW-DF2": 17.31, "r²SCAN+rVV10": 18.99, "optB88-vdW": 17.56, "RPBE": 20.71, "range": "3.40 eV, 18% of their mean size (1.68 eV without RPBE)", "signs": "agree"}, "formation_energy_per_atom_eV": {"rev-vdW-DF2": 1.73, "r²SCAN+rVV10": 1.9, "optB88-vdW": 1.76, "RPBE": 2.07}, "in_rev-vdW-DF2": {"bonded": "C to 2 Rh (×6); C to 1 Rh (×2)", "bonds_to_the_slab_Å": {"C1–Rh(s)": [1.98, 2.36], "C2–Rh(s)": [2.05, 2.17], "C3–Rh(s)": [2.15, 2.17], "C5–Rh(s)": [1.98], "C6–Rh(s)": [1.98, 2.36], "C7–Rh(s)": [2.06, 2.16], "C8–Rh(s)": [2.15, 2.17], "C10–Rh(s)": [1.97]}, "own_bonds_Å": {"C1–C2": 1.44, "C2–C3": 1.44, "C3–C4": 1.49, "C4–C5": 1.43, "C5–C6": 1.41, "C6–C7": 1.44, "C7–C8": 1.43, "C4–C9": 1.52, "C8–C9": 1.5, "C1–C10": 1.41, "C9–C10": 1.43}, "bader_charge_e": -1.31, "bader_charges_e": {"C1": -0.16, "C2": -0.16, "C3": -0.19, "C4": -0.01, "C5": -0.13, "C6": -0.16, "C7": -0.16, "C8": -0.19, "C9": -0.01, "C10": -0.13}, "work_function_eV": {"clean": 5.42, "with_it": 5.43}, "d_band_centre_of_the_bonded_atoms_when_clean_eV": -1.77, "largest_move_of_a_slab_atom_Å": 0.35, "wavenumbers_cm-1": "117 201 224 252 371 394 401 412 438 463 467 511 529 574 603 606 637 717 756 812 927 942 978 998 1082 1125 1175 1198 1265 1281", "structure_Å": "C1 0.00 0.00 1.62; C2 -0.84 -1.17 1.64; C3 -2.25 -0.94 1.78; C4 -2.74 0.41 2.15; C5 -4.09 0.73 1.80; C6 -4.58 2.04 1.63; C7 -3.73 3.20 1.64; C8 -2.32 2.98 1.77; C9 -1.82 1.62 2.14; C10 -0.47 1.32 1.80; Rh(s) -1.61 -0.12 -0.10; Rh(s) 1.21 -0.17 0.07; Rh(s) -0.25 -2.48 0.18; Rh(s) -2.99 -2.37 0.32; Rh(s) -4.48 -0.18 0.08; Rh(s) -5.79 2.19 0.08; Rh(s) -2.99 2.18 -0.11; Rh(s) -4.32 4.54 0.19; Rh(s) -1.59 4.42 0.33; Rh(s) -0.13 2.23 0.09"}, "run_times": ["a search for a fragment's poses with the learned potential PET-MAD (110 atoms): 694 s on 16 vCPUs (AMD EPYC).", "relaxations with a learned potential, and not DFT (110 atoms): 22 s on one shared H100.", "rev-vdW-DF2 relaxation of a slab, 2 runs (100 to 110 atoms): 59 to 240 s each on 16 vCPUs (AMD EPYC, Intel Xeon).", "rev-vdW-DF2 single point on a slab, with a search for lower electronic states, 3 runs (100 to 110 atoms): 47 to 970 s each on 16 vCPUs (AMD EPYC).", "r²SCAN+rVV10 single point on a slab, with a search for lower electronic states, 2 runs (100 to 110 atoms): 285 to 443 s each on 16 vCPUs (AMD EPYC).", "optB88-vdW single point on a slab, with a search for lower electronic states, 2 runs (100 to 110 atoms): 120 to 137 s each on 16 vCPUs (AMD EPYC).", "RPBE single point on a slab, with a search for lower electronic states, 2 runs (100 to 110 atoms): 94 to 97 s each on 16 vCPUs (AMD EPYC).", "rev-vdW-DF2 force constants of an adsorbate by finite differences in the DFT code, 2 runs (110 atoms): 1,053 to 1,094 s each on 16 vCPUs (AMD EPYC)."]}